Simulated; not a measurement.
{"formula": "MgCoSi2O6", "space_group": "C2/c", "property": "Bader charges", "method": {"name": "r²SCAN+U (U = 2.3 eV on Co), with Bader's analysis of the density", "program": "our DFT code", "known_error": "In our tests on over 100 crystals, our DFT code's and VASP's mean charges of an element differed by 0.01 e in the median, and by about 0.3 e at most, in perchlorates, where our DFT code's match a calculation with all the electrons."}, "notes": ["Sites are numbered by element in the order of the structure's list, and are given only where an element's atoms differ by 0.05 e or more.", "A Bader charge is not an oxidation state: in a salt it's usually smaller, and in an alloy it also counts how the atoms share the space.", "Our own script averages the atoms' charges, and gives any maximum of the density on a bond between two like atoms of a non-metal or metalloid to those atoms.", "The remaining notes are on the crystal's structure and ground state.", "In our tests on oxides, the gap in r²SCAN with a U missed measured ones by 0.5 eV on average, and was about as often too wide as too narrow.", "r²SCAN+U can choose the wrong magnetic order, or give one to a crystal that really has none."], "structure": {"cell": {"a": 10.072, "b": 8.788, "c": 5.342, "beta": 112.36}, "sites": [["Mg", "4e", 0, 0.2407, 0.25], ["Co", "4e", 0, 0.5964, 0.25], ["Si", "8f", 0.2068, 0.0896, 0.7038], ["O", "8f", 0.1197, 0.405, 0.1674], ["O", "8f", 0.1215, 0.2466, 0.6524], ["O", "8f", 0.1514, 0.026, 0.3869]], "relaxed_in": "r²SCAN+U (U = 2.3 eV on Co)", "starting_structure": "a calculated one from the Alexandria database"}, "values": {"mean_charges_e": {"Mg": 1.77, "Co": 1.46, "Si": 3.33, "O": -1.65}, "charges_of_unlike_sites_e": {"O1": -1.61, "O2": -1.62, "O3": -1.71}, "mean_basin_volumes_Å3": {"Mg": 5.0, "Co": 9.1, "Si": 2.8, "O": 14.9}}, "ground_state": {"method": "r²SCAN+U", "program": "our DFT code", "energy_above_hull_meV_per_atom": 25, "magnetic_order": "antiferromagnetic"}, "notes_on_the_results": {"notes": ["The remaining notes are on the crystal's structure and ground state.", "The crystal lies 25 meV per atom above another structure of this formula, one from the Materials Project in space group Pbca."]}, "run_times": {"this_property": ["Our DFT code, r²SCAN+U single point with Bader charges (40 atoms, 112 k-points, spin-polarised): 56 s on 16 vCPUs (AMD EPYC)."]}}